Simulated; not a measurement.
{"formula": "Ba2GeIr3O12", "space_group": "R-3m", "property": "Bader charges", "method": {"name": "r²SCAN, with Bader's analysis of the density", "program": "our DFT code", "known_error": "In our tests on over 100 crystals, our DFT code's and VASP's mean charges of an element differed by 0.01 e in the median, and by about 0.3 e at most, in perchlorates, where our DFT code's match a calculation with all the electrons."}, "notes": ["Sites are numbered by element in the order of the structure's list, and are given only where an element's atoms differ by 0.05 e or more.", "A Bader charge is not an oxidation state: in a salt it's usually smaller, and in an alloy it also counts how the atoms share the space.", "Our own script averages the atoms' charges, and gives any maximum of the density on a bond between two like atoms of a non-metal or metalloid to those atoms.", "Electrons between the atoms, as in an electride, count as an atom's unless the density has a maximum there.", "The values leave out spin–orbit coupling.", "The remaining notes are on the crystal's structure and ground state.", "Without a U, r²SCAN can turn an insulating oxide or halide with moments into a metal.", "The magnetic orders were compared without spin–orbit coupling, which is strong on Ir, and can change which is lowest.", "r²SCAN can give a metal moments that are too large, or that the real one lacks, and can choose the wrong order."], "structure": {"cell": {"a": 7.055, "c": 16.926}, "sites": [["Ba", "6c", 0, 0, 0.3554], ["Ge", "3a", 0, 0, 0], ["Ir", "9d", 0.5, 0, 0.5], ["O", "18h", 0.1291, 0.8709, 0.9422], ["O", "18h", 0.1341, 0.8659, 0.2003]], "relaxed_in": "r²SCAN", "starting_structure": "a calculated one from the Alexandria database"}, "values": {"mean_charges_e": {"Ba": 1.7, "Ge": 2.6, "Ir": 2.17, "O": -1.04}, "charges_of_unlike_sites_e": {"O1": -1.09, "O2": -0.99}, "mean_basin_volumes_Å3": {"Ba": 26.7, "Ge": 5.8, "Ir": 11.1, "O": 12.6}}, "ground_state": {"method": "r²SCAN", "program": "our DFT code", "energy_above_hull_meV_per_atom": 74, "magnetic_order": "antiferromagnetic"}, "notes_on_the_results": {"notes": ["The remaining notes are on the crystal's structure and ground state.", "Spin–orbit coupling takes the ground state's density of states at the Fermi level from 0.09 to 0.24 per eV per atom."]}, "run_times": {"this_property": ["Our DFT code, r²SCAN single point with Bader charges (36 atoms, 242 k-points, spin-polarised): 57 s on 16 vCPUs (AMD EPYC)."]}}